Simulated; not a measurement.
{"property": "capture of carriers at a defect's level", "host": "zinc-blende GaAs", "formula": "GaAs", "space_group": "F-43m", "defect": "Zn on a site of Ga next to a vacancy of Ga", "symbol": "Zn_Ga–v_Ga", "level": "(-1/-2)", "series": ["Capture at the levels of Zn_Ga–v_Ga in zinc-blende GaAs", "Capture at the (-1/-2) level of Zn_Ga in zinc-blende GaAs, alone and with a neighbouring defect", "Capture at the (-1/-2) level of v_Ga in zinc-blende GaAs, alone and with a neighbouring defect"], "method": "Every value is calculated by DFT, and not measured, in our plane-wave PAW DFT code. Each is under its method's name: the screened hybrid HSE06; DD-r²SCAN, which is r²SCAN with a share of 1/ε∞ = 0.086 of unscreened exact exchange; the middle-range hybrid HISS; or plain r²SCAN, whose gap is too narrow. The cell has 216 sites, on r²SCAN's lattice, with one mean-value k-point and smooth cutoffs centred on 300 eV (HSE06 and HISS) and 360 eV (DD-r²SCAN and r²SCAN). The defect's runs and the band edges take large frozen cores for As. Each charge's start came from a search of many sites, shapes and spins in r²SCAN and HSE06, on an earlier build. HSE06 relaxed those starts. To find two states that a downhill path joins, one charge's structure is then given the other charge and relaxed. Each method relaxed both states at those spins, and followed each along the line through the minima, with closed shells kept unpolarised. Lower electronic states were searched for at both minima's structures, and not at the other points. The points take a looser SCF tolerance than the default, which moved a test's energy by under 0.2 meV. Where the carrier leaves its orbital on the defect, the difference of the two curves is extended as a straight line. Levels have Kumagai and Oba's correction (Phys. Rev. B 89, 195205), and count from that method's own band edges. The ions beyond the cell are added, as a second vibration that a point charge displaces, to the relaxation energies, Huang–Rhys factors, light, barriers and cross-sections. Cross-sections follow Alkauskas, Yan and Van de Walle (Phys. Rev. B 90, 075202), on each method's anharmonic curves. All take HSE06's electron–phonon coupling with the bands within 26 meV of the edge, uncorrected for the cell's charge, and a point charge's Sommerfeld factor at HSE06's harmonic mean mass. That analysis is by our own code. There is no spin–orbit coupling, dispersion term, vibrational entropy or narrowing of the gap by vibrations.", "lab_check": {"result": "This kind missed most of the marks that were set before it was compared with measurements. Only its levels passed. The figures are HSE06's, mostly for Si, Ge and GaN, and no gate oxide or silicon nitride was checked.", "levels": "Passed in HSE06 and DD-r²SCAN, and missed in the other two. 55 of 57 were found, and missed by 0.13 eV on average (10% of the gap), and by up to 0.67. DD-r²SCAN's missed by 0.13, HISS's by 0.18 and r²SCAN's by 0.28. Differences within a host missed by 0.14 eV, which is 90% of their mean size, though those over 0.2 eV had the right sign in 93% of pairs. The only three in oxides (Ga₂O₃ and ZnO) were all about 0.4 eV too shallow (34 to 71% of their depth). HSE06's gaps of GaN and AlN are 8% too narrow, and the other hybrids' 5 to 16% too wide. Oxides' gaps may be further off.", "relaxation_energies": "Missed. 20 were too large by 0.17 eV on average (53% of the measured mean), as an offset and not a factor, and the other hybrids' were larger still. In GaN about 0.07 eV of that comes from how the measured ones are defined. Changes within a host were good to 28%, and those over 0.1 eV had the right sign in 96% of pairs. Ten phonon energies were 37% too low, largely as they leave out the ions beyond the cell.", "light": "Missed. All 16 energies were too low, by 0.45 eV on average (17%; DD-r²SCAN's missed by 12% and HISS's by 11%) and by up to 1.3 in ZnO, though changes over 0.2 eV within a host all had the right sign. Ten widths in GaN were within 11% on average, but their order was unreliable.", "cross_sections": "Missed badly. 30 of 44 got a value. The 16 that release under three times their relaxation energy were off by a median factor of 10, and by up to 10⁵. The other 14 were off by a median factor of about 6,000, and by up to 10¹⁰ or more, nearly all too low, as were all 7 at attractive centres.", "barriers": "Missed. The cross-sections' own had a value for only 11, which missed by 0.02 eV on average, or as much as their size. Of the 16 classical barriers on the curves, 8 were under 0.1 eV, and the rest were 0.12 to 2.3 eV. So a high barrier or a small cross-section here doesn't show that the real capture is slow."}, "known_error": "A random sample, of 69 levels of 25 defects, was repeated in HSE06 in a cell about twice as large, at one k-point. In gaps over 2 eV the levels moved by 0.3% of the gap on average, the relaxation energies by 1.5% of their mean and the barriers by 5% of theirs. In narrower gaps those were 1.3%, 7% and 27%, the last mostly in a few cases. Cross-sections typically moved under twofold, but at worst by over 10⁵ (in Ge). By the later, fuller set of those repeats, about one in nine distances between the minima, and one in seven Huang–Rhys factors, moved by 10% or more. Searching 26 crossings in all coordinates changed their barriers by about 20% of their mean, and lowered 5 by over 0.1 eV. In a small cell, VASP's HSE06 repeated 172 sums of the two relaxation energies to 0.3% of their mean in the wider gaps, and to 0.5% in the narrower. In one more it ended in another electronic state, and was 55% higher. A barrier that rests on an extended curve is rough. Searching 61 defects again, with three times the random moves, found a lower state at 7 of their 183 stable charges (4%).", "definitions": "Q is the mass-weighted distance along the straight line from the higher charge's minimum (x = 0) to the lower's (x = 1). A charge's relaxation energy is its energy at the other's structure above its own minimum. Its phonon energy is from the cell's curvature along Q about that minimum, and its Huang–Rhys factor counts the phonons in its relaxation. A barrier on the curves is the least classical energy at which the two states meet, with the carrier at its band's edge. Tunnelling or a crossing off the line can make a real activation energy far lower, and a repulsive centre's field adds to it. Marcus's is (released − λ)²/4λ, for the mean relaxation energy λ, where the two are within twofold. A capture is inverted if it releases more than the final charge's relaxation energy. Light's energies are vertical ones, between the level and that band's edge. They're given where they lie in the gap and both charges keep the carrier on the defect, and don't show that it glows. A width is at half height, for a Gaussian. It takes one vibration along the line for all those in the cell, and so is narrower than they would give wherever soft and stiff ones both take part. A cross-section is for direct capture by many phonons alone, into one final structure, and is the coefficient over √(3kT/m), with the density-of-states mass. It leaves out capture through excited or hydrogen-like states, other vibrations, Auger capture and light, so a real one can be far larger. The carrier is taken to be in its band, though many oxides trap holes by themselves. A host's atom between the sites, with an empty site beside it, has sometimes just swung aside by about 1 Å, with its bonds whole. A small v is a vacancy.", "notes_with_values_in_HSE06_unless_they_name_another_method": ["Some of these results are doubtful; see the notes after them."], "band_gap_eV": {"HSE06": 1.35, "DD-r²SCAN": 1.35, "HISS": 1.72, "r²SCAN": 0.96}, "level_above_valence_band_eV": {"HSE06": 0.51, "DD-r²SCAN": 0.53, "HISS": 0.69, "r²SCAN": 0.29}, "distance_between_the_minima_u½Å": {"HSE06": 3.44, "DD-r²SCAN": 3.31, "HISS": 3.8, "r²SCAN": 8.55}, "longest_move_of_an_atom_Å": {"HSE06": 0.18, "DD-r²SCAN": 0.2, "HISS": 0.29, "r²SCAN": 0.75}, "part_of_each_relaxation_energy_from_ions_beyond_the_cell_eV": 0.01, "states": [{"charge": -1, "net_spin_μB": 1, "structure_in_HSE06": "One As lies between the sites, with 2 Ga at 2.54 to 2.61 Å and 2 As at 2.63 to 3.27 Å. One Zn lies 0.36 Å from a 4-fold site of Ga, with 3 As at 2.39 to 2.40 Å. A 4-fold site of As is empty, 1.05 Å from the As and 2.82 Å from the Zn. A 4-fold site of Ga is empty, 1.53 Å from the As and 4.29 Å from the Zn. The two empty sites are 2.45 Å apart. Those two atoms are 3.58 Å apart.", "relaxation_is_a_rough_one_from_an_extended_curve_in": "HSE06 and DD-r²SCAN", "relaxation_energy_eV": {"HSE06": 0.16, "DD-r²SCAN": 0.15, "HISS": 0.25}, "phonon_energy_meV": {"HSE06": 11, "DD-r²SCAN": 11, "HISS": 13}, "Huang_Rhys_factor": {"HSE06": 14.0, "DD-r²SCAN": 12.0, "HISS": 19.0}}, {"charge": -2, "net_spin_μB": 0, "structure_in_HSE06": "One Zn lies 0.31 Å from a 4-fold site of Ga, with 3 As at 2.39 to 2.42 Å. A 4-fold site of Ga is empty, 4.23 Å from the Zn. Of the host's other atoms, these have drawn together: As–As from 4.01 to 2.68 Å.", "relaxation_energy_eV": {"HSE06": 0.21, "DD-r²SCAN": 0.23, "HISS": 0.34, "r²SCAN": 0.23}, "phonon_energy_meV": {"HSE06": 12, "DD-r²SCAN": 13, "HISS": 14}, "Huang_Rhys_factor": {"HSE06": 17.0, "DD-r²SCAN": 17.0, "HISS": 24.0}}], "electron_capture": {"reaction": "Zn_Ga–v_Ga(-1) + e⁻ → Zn_Ga–v_Ga(-2)", "centre": "repulsive", "energy_released_eV": {"HSE06": 0.84, "DD-r²SCAN": 0.82, "HISS": 1.02, "r²SCAN": 0.66}, "barrier_rests_on_an_extended_curve_in": "HSE06, DD-r²SCAN and HISS", "barrier_on_the_curves_eV": {"HSE06": 0.48, "DD-r²SCAN": 0.33, "HISS": 0.36}, "Marcus's_barrier_eV": {"HSE06": 0.58, "DD-r²SCAN": 0.53, "HISS": 0.45}, "emitted_light_eV": {"HSE06": 0.63, "DD-r²SCAN": 0.59, "HISS": 0.68, "r²SCAN": 0.44}, "its_width_at_0_K_eV": {"HSE06": 0.13, "DD-r²SCAN": 0.14, "HISS": 0.17}, "absorbed_light_that_frees_the_carrier_eV": {"HISS": 1.27}, "doubts_on_the_cross_section": "In HSE06 the capture releases over three times its relaxation energy, where one vibration gives far too little, and other routes usually take over.", "direct_multiphonon_cross_section_at_300_K_cm²": {"HSE06": 3.1e-24, "DD-r²SCAN": 2e-22, "HISS": 7.2e-23}, "its_range_among_the_hybrids_in_decades": 1.8, "in_HSE06": {"coupling_eV_per_u½Å": 0.0013, "coupling_taken_at": "Zn_Ga–v_Ga(-1)", "Sommerfeld_factor_at_300_K": 0.24, "coefficient_at_300_K_cm³_per_s": 1.5e-16, "cross_section_cm²": {"150 K": "under 1e-24", "450 K": 3e-22}}}, "hole_capture": {"reaction": "Zn_Ga–v_Ga(-2) + h⁺ → Zn_Ga–v_Ga(-1)", "centre": "attractive", "energy_released_eV": {"HSE06": 0.51, "DD-r²SCAN": 0.53, "HISS": 0.69, "r²SCAN": 0.29}, "barrier_rests_on_an_extended_curve_in": "HSE06, DD-r²SCAN and HISS", "barrier_on_the_curves_eV": {"HSE06": 0.24, "DD-r²SCAN": "0.2 to 0.3, by where the extension begins", "HISS": "0.2 to 0.4, by where the extension begins"}, "Marcus's_barrier_eV": {"HSE06": 0.14, "DD-r²SCAN": 0.16, "HISS": 0.13}, "emitted_light_eV": {"HISS": 0.44}, "its_width_at_0_K_eV": {"HISS": 0.11}, "absorbed_light_that_frees_the_carrier_eV": {"HSE06": 0.72, "DD-r²SCAN": 0.76, "HISS": 1.04, "r²SCAN": 0.52}, "doubts_on_the_cross_section": "In HSE06 the capture releases over three times its relaxation energy, where one vibration gives far too little, and other routes usually take over. An attractive centre often captures much faster through its hydrogen-like states.", "direct_multiphonon_cross_section_at_300_K_cm²": {"HSE06": 1e-15}, "in_HSE06": {"coupling_eV_per_u½Å": 0.023, "coupling_taken_at": "Zn_Ga–v_Ga(-1)", "Sommerfeld_factor_at_300_K": 8.7, "coefficient_at_300_K_cm³_per_s": 1.6e-08, "cross_section_cm²": {"150 K": 3.2e-17, "450 K": 5.6e-15}, "its_activation_energy_near_300_K_eV": 0.12}}, "agreement_between_methods": {"the_level_lies": {"in the gap's lower half": "HSE06, DD-r²SCAN, HISS and r²SCAN"}, "the_electron's_capture_is": {"inverted": "HSE06, DD-r²SCAN and HISS"}, "the_hole's_capture_is": {"inverted": "HSE06, DD-r²SCAN and HISS"}, "range_of_λ_among_the_hybrids_as_percent_of_its_mean": 50}, "atoms_in_HSE06": {"orbital_that_takes_the_carrier": "By Löwdin's projections at x = 0.5 and one k-point, which can make like atoms differ, it has 32% on As4 (mostly p) and 10% on As1 (mostly p), and 18% on the half of the atoms that is furthest from the defect.", "bonds_and_near_distances_that_change_most_Å_from_-1_to_-2": ["As2–As4 3.828 → 3.677", "As3–As4 3.753 → 3.623", "Ga1–As1 2.614 → 2.507", "As3–As2 3.717 → 3.653", "Ga3–As4 2.463 → 2.411", "As2–As1 2.625 → 2.675", "As8–Ga5 2.446 → 2.475", "Ga3–As9 2.456 → 2.484", "As6–Ga4 2.433 → 2.458"], "shortest_distances_between_a_vacancy's_neighbours_Å": ["As–As 2.63 → 2.68 (4.01 in the perfect crystal)", "As–As 3.27 → 3.30 (4.01 in the perfect crystal)", "As–As 3.27 → 3.33 (4.01 in the perfect crystal)", "As–As 3.72 → 3.65 (4.01 in the perfect crystal)", "As–As 3.75 → 3.62 (4.01 in the perfect crystal)", "As–As 3.83 → 3.68 (4.01 in the perfect crystal)"], "columns": "atom | place at x = 0, in Å from the defect's middle | move to x = 1, in Å | moments at x = 0 and 1, in μB | Bader charges likewise", "nearest_atoms": ["As1 | 0.64 -0.58 -0.54 | -0.16 -0.07 0.03 | 0.11 0.00 | -0.31 -0.33", "Zn1 | -1.77 0.82 1.72 | 0.06 -0.01 -0.03 | 0.00 0.00 | 0.59 0.59", "As2 | 2.43 -0.93 -2.42 | -0.07 0.01 0.03 | 0.01 0.00 | -0.57 -0.56", "As3 | 0.01 1.89 -2.59 | -0.01 -0.02 0.00 | 0.01 0.00 | -0.69 -0.67", "Ga1 | -1.33 -2.10 -1.34 | -0.01 -0.07 0.01 | 0.05 0.00 | 0.74 0.73", "Ga2 | 1.35 -2.16 1.31 | -0.04 -0.01 0.00 | 0.01 0.00 | 0.73 0.73", "As4 | 2.62 1.94 0.11 | -0.05 -0.04 -0.13 | 0.38 0.00 | -0.59 -0.67", "As5 | -2.96 2.03 0.04 | 0.01 -0.01 0.00 | 0.00 0.00 | -0.82 -0.82", "As6 | -0.10 2.00 2.96 | 0.04 0.02 -0.03 | 0.00 0.00 | -0.82 -0.82", "As7 | -2.97 -0.85 2.95 | 0.02 0.01 -0.02 | 0.00 0.00 | -0.82 -0.82", "Ga3 | 4.04 3.40 -1.28 | 0.01 0.01 0.10 | 0.04 0.00 | 0.79 0.77", "Ga4 | 1.27 3.41 1.52 | 0.11 -0.03 -0.05 | 0.02 0.00 | 0.80 0.79", "Ga5 | 4.09 0.60 1.53 | -0.04 0.10 -0.05 | 0.02 0.00 | 0.79 0.77", "As8 | 2.70 -0.85 2.93 | 0.00 0.03 -0.04 | 0.00 0.00 | -0.82 -0.82", "As9 | 2.66 4.83 -2.73 | 0.03 -0.01 0.02 | 0.00 0.00 | -0.82 -0.82"]}, "curves_in_HSE06": {"columns": "x | Q in u½Å | the cell's energy in eV above its own minimum, of Zn_Ga–v_Ga(-1) | of Zn_Ga–v_Ga(-2). Brackets mark a point that the curve leaves out, as one charge's electrons are changing their state there or before it, and a dash one that wasn't obtained.", "points": ["-3.86 | -13.29 | 2.584 | (3.697)", "-2.80 | -9.65 | 1.388 | (2.406)", "-1.84 | -6.35 | 0.603 | (1.434)", "-0.95 | -3.26 | 0.156 | 0.710", "0.00 | 0.00 | 0.000 | 0.196", "0.25 | 0.86 | 0.010 | 0.111", "0.50 | 1.72 | 0.038 | 0.050", "0.75 | 2.58 | 0.082 | 0.012", "1.00 | 3.44 | (0.139) | 0.000", "1.84 | 6.32 | (0.405) | 0.143", "2.71 | 9.32 | (0.895) | 0.604", "3.59 | 12.35 | – | 1.403", "4.51 | 15.52 | – | 2.599"]}, "host_crystal": {"primitive_cell_Å": ["2.8340 -2.8341 0.0000", "-2.8340 0.0000 -2.8340", "2.8340 2.8341 0.0000"], "supercell_matrix": [[3, 6, 3], [3, 0, 3], [3, 0, -3]], "nearest_image_Å": 17, "means_over_directions_in_r²SCAN": {"optical_permittivity": 11.67, "static_permittivity": 13.6, "mean_longitudinal_optical_phonon_meV": 36}, "masses_of_one_band_and_valley_in_HSE06": {"electron": {"density_of_states": 0.061, "harmonic_mean": 0.061}, "hole": {"density_of_states": 0.58, "harmonic_mean": 0.13}}}, "notes_on_the_results": {"notes_with_values_in_HSE06_unless_they_name_another_method": ["The search for starts, in HSE06 or r²SCAN, met a state well under its own lowest Zn_Ga–v_Ga(-1), at this charge or another, in which the host had rearranged further or another defect had formed. That state wasn't taken as a start.", "In r²SCAN the search's lowest Zn_Ga–v_Ga(-1) had a net spin of 3 μB, but that method's values here are at HSE06's spin.", "The search for starts, in HSE06 or r²SCAN, met a state well under its own lowest Zn_Ga–v_Ga(-2), at this charge or another, in which the host had rearranged further or another defect had formed. That state wasn't taken as a start.", "In the search for starts Zn_Ga–v_Ga(-2) had another spin within 0.1 eV, so its spin is undecided.", "In r²SCAN the search's lowest Zn_Ga–v_Ga(-2) had a net spin of 2 μB, but that method's values here are at HSE06's spin.", "In the search for starts this pair at -2 lay above its separated parts at every Fermi level, so there it isn't bound, and would last only while they can't move.", "In r²SCAN an atom ended over 0.25 Å from its start, so the values are for another structure than HSE06's.", "In r²SCAN the two states didn't keep one localised orbital and their own minima along the line, so there are no curves.", "In this host bonds that should be equal can come out slightly unequal. "]}, "run_times": ["HSE06 relaxation and search for lower electronic states in our DFT code, 3 runs (215 atoms): 24 to 35 s each on one H100.", "HSE06 in our DFT code: both charges' relaxations, the points of both curves, and the searches for lower electronic states (215 atoms): 238 s on one H100.", "HSE06 relaxation of the perfect supercell, and band edges in the primitive cell, in our DFT code (216 atoms): 13 s on one H200.", "HSE06 electron–phonon couplings with the band edges in our DFT code (215 atoms): 177 s on one H100.", "DD-r²SCAN in our DFT code: both charges' relaxations, the points of both curves, and the searches for lower electronic states (215 atoms): 313 s on one H100.", "DD-r²SCAN relaxation of the perfect supercell, and band edges in the primitive cell, in our DFT code (216 atoms): 17 s on one H100.", "HISS in our DFT code: both charges' relaxations, the points of both curves, and the searches for lower electronic states (215 atoms): 270 s on one H100.", "HISS relaxation of the perfect supercell, and band edges in the primitive cell, in our DFT code (216 atoms): 24 s on one H100.", "r²SCAN in our DFT code: both charges' relaxations, the points of both curves, and the searches for lower electronic states (215 atoms): 1,841 s on 32 vCPUs (AMD EPYC).", "r²SCAN relaxation of the perfect supercell, and band edges in the primitive cell, in our DFT code (216 atoms): 34 s on 32 vCPUs (AMD EPYC)."]}